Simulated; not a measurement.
{"series": "A free film of a compound in the phase tetragonal (P4₂/nmc) with (101) faces, 5 layers of cations thick, at its crystal's own lattice, with 2 × (O replaced by 2 F) on each face of the cell", "what_changes": "the compound", "about": "These values are gathered from the members' own records, and the series may have further members that aren't given here. A pair of members is compared in the methods that have both. The methods disagree on it if two put it in opposite orders, each by more than any stated margin, and it's otherwise too close to tell if one is within that margin. Signs are counted likewise. A percentage is null where the mean size is within the margin. Agreement between methods doesn't show that they're right.", "quantities": [{"quantity": "the mean surface energy of its two faces, against free HF and H2O at 0 K, in J/m²", "methods_and_checks": ["Single points, in VASP unless another code is named, on r²SCAN+rVV10 structures that the learned potential PET-MAD searched, at 0 K with static nuclei. One-shot HSE06 is HSE06's energy and levels on r²SCAN+rVV10's orbitals, without self-consistency. It hasn't been checked against measurements. A search with twice the effort, from another seed, found a lower form, by over 0.02 J/m², in 3 of 34 films with an ending or moved ions that keep their phase. The largest gain was 0.09 J/m², or 8% of their mean surface energy. The records give the forms so found, but a film with no such start may have missed as much."], "members": [{"member": "HfO2", "note": "A film that we count as having left this phase is 0.07 J/m² lower in r²SCAN+rVV10. The bare film that its change counts from is only metastable, 0.09 J/m² over one that has left the phase, in r²SCAN+rVV10.", "r²SCAN+rVV10": -0.085, "r²SCAN": -0.315, "PBEsol": -0.205, "LDA": -0.104, "one-shot HSE06": -0.307}, {"member": "ZrO2", "r²SCAN+rVV10": -0.137, "r²SCAN": -0.341, "PBEsol": -0.231, "LDA": -0.139, "one-shot HSE06": -0.31}, {"member": "Hf0.5Zr0.5O2", "note": "The bare film that its change counts from is only metastable, 0.03 J/m² over one that has left the phase, in r²SCAN+rVV10.", "r²SCAN+rVV10": -0.114, "r²SCAN": -0.33, "PBEsol": -0.218, "LDA": -0.123, "one-shot HSE06": -0.308}], "agreement": {"margin": 0.02, "all methods": {"on_each_member's_sign": {"agree": 3, "disagree": 0}, "on_each_pair's_order": {"agree": 0, "disagree": 0, "too_close_to_tell": 3}}, "r²SCAN against r²SCAN+rVV10": {"on_each_member's_sign": {"agree": 3, "disagree": 0}, "on_each_pair's_order": {"agree": 1, "disagree": 0, "too_close_to_tell": 2}, "mean_difference": -0.217, "mean_absolute_difference_as_percent_of_the_mean_size": 193.5, "mean_absolute_difference_in_changes_between_members_as_percent_of_their_mean_size": 50.0}, "PBEsol against r²SCAN+rVV10": {"on_each_member's_sign": {"agree": 3, "disagree": 0}, "on_each_pair's_order": {"agree": 1, "disagree": 0, "too_close_to_tell": 2}, "mean_difference": -0.106, "mean_absolute_difference_as_percent_of_the_mean_size": 94.6, "mean_absolute_difference_in_changes_between_members_as_percent_of_their_mean_size": 50.0}, "LDA against r²SCAN+rVV10": {"on_each_member's_sign": {"agree": 3, "disagree": 0}, "on_each_pair's_order": {"agree": 1, "disagree": 0, "too_close_to_tell": 2}, "mean_difference": -0.01, "mean_absolute_difference_as_percent_of_the_mean_size": 8.9, "mean_absolute_difference_in_changes_between_members_as_percent_of_their_mean_size": 32.7}, "one-shot HSE06 against r²SCAN+rVV10": {"on_each_member's_sign": {"agree": 3, "disagree": 0}, "on_each_pair's_order": {"agree": 0, "disagree": 0, "too_close_to_tell": 3}, "mean_difference": -0.196, "mean_absolute_difference_as_percent_of_the_mean_size": 175.3, "mean_absolute_difference_in_changes_between_members_as_percent_of_their_mean_size": 94.2}}}, {"quantity": "the film's energy over the compound's usual crystal, against free HF and H2O at 0 K, in meV per cation", "methods_and_checks": ["Single points, in VASP unless another code is named, on r²SCAN+rVV10 structures that the learned potential PET-MAD searched, at 0 K with static nuclei. One-shot HSE06 is HSE06's energy and levels on r²SCAN+rVV10's orbitals, without self-consistency. It hasn't been checked against measurements. A search with twice the effort, from another seed, found a lower form, by over 0.02 J/m², in 3 of 34 films with an ending or moved ions that keep their phase. The largest gain was 0.09 J/m², or 8% of their mean surface energy. The records give the forms so found, but a film with no such start may have missed as much."], "members": [{"member": "HfO2", "note": "A film that we count as having left this phase is 0.07 J/m² lower in r²SCAN+rVV10. The bare film that its change counts from is only metastable, 0.09 J/m² over one that has left the phase, in r²SCAN+rVV10.", "r²SCAN+rVV10": 104.1, "r²SCAN": 59.6, "PBEsol": 77.6, "LDA": 85.6, "one-shot HSE06": 69.8}, {"member": "ZrO2", "r²SCAN+rVV10": 22.1, "r²SCAN": -17.1, "PBEsol": 13.2, "LDA": 15.3, "one-shot HSE06": 8.8}, {"member": "Hf0.5Zr0.5O2", "note": "The bare film that its change counts from is only metastable, 0.03 J/m² over one that has left the phase, in r²SCAN+rVV10.", "r²SCAN+rVV10": 62.9, "r²SCAN": 21.3, "PBEsol": 45.2, "LDA": 50.2, "one-shot HSE06": 39.2}], "agreement": {"margin": 3.0, "all methods": {"on_each_member's_sign": {"agree": 2, "disagree": 1}, "on_each_pair's_order": {"agree": 3, "disagree": 0}}, "r²SCAN against r²SCAN+rVV10": {"on_each_member's_sign": {"agree": 2, "disagree": 1}, "on_each_pair's_order": {"agree": 3, "disagree": 0}, "mean_difference": -41.8, "mean_absolute_difference_as_percent_of_the_mean_size": 66.3, "mean_absolute_difference_in_changes_between_members_as_percent_of_their_mean_size": 6.5}, "PBEsol against r²SCAN+rVV10": {"on_each_member's_sign": {"agree": 3, "disagree": 0}, "on_each_pair's_order": {"agree": 3, "disagree": 0}, "mean_difference": -17.7, "mean_absolute_difference_as_percent_of_the_mean_size": 28.1, "mean_absolute_difference_in_changes_between_members_as_percent_of_their_mean_size": 21.5}, "LDA against r²SCAN+rVV10": {"on_each_member's_sign": {"agree": 3, "disagree": 0}, "on_each_pair's_order": {"agree": 3, "disagree": 0}, "mean_difference": -12.7, "mean_absolute_difference_as_percent_of_the_mean_size": 20.1, "mean_absolute_difference_in_changes_between_members_as_percent_of_their_mean_size": 14.3}, "one-shot HSE06 against r²SCAN+rVV10": {"on_each_member's_sign": {"agree": 3, "disagree": 0}, "on_each_pair's_order": {"agree": 3, "disagree": 0}, "mean_difference": -23.8, "mean_absolute_difference_as_percent_of_the_mean_size": 37.7, "mean_absolute_difference_in_changes_between_members_as_percent_of_their_mean_size": 25.6}}}, {"quantity": "the film's gap, in eV", "methods_and_checks": ["Single points, in VASP unless another code is named, on r²SCAN+rVV10 structures that the learned potential PET-MAD searched, at 0 K with static nuclei. One-shot HSE06 is HSE06's energy and levels on r²SCAN+rVV10's orbitals, without self-consistency. The crystals' ionisation energies in HSE06, one-shot or self-consistent, against 9 from photoemission on oxides and GaN: 7% off on average (our mark is 10%), and 3 are too large in size; the changes between them are 71% off (mark 50%), and 24 of 27 go the right way. This missed our marks. A search with twice the effort, from another seed, found a lower form, by over 0.02 J/m², in 3 of 34 films with an ending or moved ions that keep their phase. The largest gain was 0.09 J/m², or 8% of their mean surface energy. The records give the forms so found, but a film with no such start may have missed as much. One-shot gaps are wider than self-consistent ones by 10% in TiO2, 32% in CeO2, and within 5% of them in our other compounds that had both."], "members": [{"member": "HfO2", "note": "A film that we count as having left this phase is 0.07 J/m² lower in r²SCAN+rVV10. The bare film that its change counts from is only metastable, 0.09 J/m² over one that has left the phase, in r²SCAN+rVV10.", "r²SCAN+rVV10": 5.37, "one-shot HSE06": 6.61}, {"member": "ZrO2", "r²SCAN+rVV10": 4.79, "one-shot HSE06": 6.01}, {"member": "Hf0.5Zr0.5O2", "note": "The bare film that its change counts from is only metastable, 0.03 J/m² over one that has left the phase, in r²SCAN+rVV10.", "r²SCAN+rVV10": 5.01, "one-shot HSE06": 6.26}], "agreement": {"margin": 0.05, "one-shot HSE06 against r²SCAN+rVV10": {"on_each_member's_sign": {"agree": 3, "disagree": 0}, "on_each_pair's_order": {"agree": 3, "disagree": 0}, "mean_difference": 1.24, "mean_absolute_difference_as_percent_of_the_mean_size": 24.5, "mean_absolute_difference_in_changes_between_members_as_percent_of_their_mean_size": 5.2}}}, {"quantity": "the crystal's ionisation energy through the film's faces, as their mean, in eV", "methods_and_checks": ["Single points, in VASP unless another code is named, on r²SCAN+rVV10 structures that the learned potential PET-MAD searched, at 0 K with static nuclei. One-shot HSE06 is HSE06's energy and levels on r²SCAN+rVV10's orbitals, without self-consistency. The crystals' ionisation energies in HSE06, one-shot or self-consistent, against 9 from photoemission on oxides and GaN: 7% off on average (our mark is 10%), and 3 are too large in size; the changes between them are 71% off (mark 50%), and 24 of 27 go the right way. This missed our marks. A search with twice the effort, from another seed, found a lower form, by over 0.02 J/m², in 3 of 34 films with an ending or moved ions that keep their phase. The largest gain was 0.09 J/m², or 8% of their mean surface energy. The records give the forms so found, but a film with no such start may have missed as much. One-shot gaps are wider than self-consistent ones by 10% in TiO2, 32% in CeO2, and within 5% of them in our other compounds that had both."], "members": [{"member": "HfO2", "note": "A film that we count as having left this phase is 0.07 J/m² lower in r²SCAN+rVV10. The bare film that its change counts from is only metastable, 0.09 J/m² over one that has left the phase, in r²SCAN+rVV10.", "r²SCAN+rVV10": 9.21, "one-shot HSE06": 9.92}, {"member": "ZrO2", "r²SCAN+rVV10": 9.1, "one-shot HSE06": 9.82}, {"member": "Hf0.5Zr0.5O2", "note": "The bare film that its change counts from is only metastable, 0.03 J/m² over one that has left the phase, in r²SCAN+rVV10.", "r²SCAN+rVV10": 9.17, "one-shot HSE06": 9.87}], "agreement": {"margin": 0.05, "one-shot HSE06 against r²SCAN+rVV10": {"on_each_member's_sign": {"agree": 3, "disagree": 0}, "on_each_pair's_order": {"agree": 1, "disagree": 0, "too_close_to_tell": 2}, "mean_difference": 0.71, "mean_absolute_difference_as_percent_of_the_mean_size": 7.8, "mean_absolute_difference_in_changes_between_members_as_percent_of_their_mean_size": 18.2}}}, {"quantity": "the energy of the change from the bare film, against free HF and H2O at 0 K, in eV for each (O replaced by 2 F)", "methods_and_checks": ["Single points, in VASP unless another code is named, on r²SCAN+rVV10 structures that the learned potential PET-MAD searched, at 0 K with static nuclei. One-shot HSE06 is HSE06's energy and levels on r²SCAN+rVV10's orbitals, without self-consistency. It hasn't been checked against measurements. A search with twice the effort, from another seed, found a lower form, by over 0.02 J/m², in 3 of 34 films with an ending or moved ions that keep their phase. The largest gain was 0.09 J/m², or 8% of their mean surface energy. The records give the forms so found, but a film with no such start may have missed as much."], "members": [{"member": "HfO2", "note": "A film that we count as having left this phase is 0.07 J/m² lower in r²SCAN+rVV10. The bare film that its change counts from is only metastable, 0.09 J/m² over one that has left the phase, in r²SCAN+rVV10.", "r²SCAN+rVV10": -2.29, "r²SCAN": -2.275, "PBEsol": -2.018, "LDA": -2.206, "one-shot HSE06": -2.106}, {"member": "ZrO2", "r²SCAN+rVV10": -2.267, "r²SCAN": -2.242, "PBEsol": -2.018, "LDA": -2.199, "one-shot HSE06": -2.085}, {"member": "Hf0.5Zr0.5O2", "note": "The bare film that its change counts from is only metastable, 0.03 J/m² over one that has left the phase, in r²SCAN+rVV10.", "r²SCAN+rVV10": -2.281, "r²SCAN": -2.259, "PBEsol": -2.019, "LDA": -2.204, "one-shot HSE06": -2.094}], "agreement": {"margin": 0.03, "all methods": {"on_each_member's_sign": {"agree": 3, "disagree": 0}, "on_each_pair's_order": {"agree": 0, "disagree": 0, "too_close_to_tell": 3}}, "r²SCAN against r²SCAN+rVV10": {"on_each_member's_sign": {"agree": 3, "disagree": 0}, "on_each_pair's_order": {"agree": 0, "disagree": 0, "too_close_to_tell": 3}, "mean_difference": 0.0207, "mean_absolute_difference_as_percent_of_the_mean_size": 0.9, "mean_absolute_difference_in_changes_between_members_as_percent_of_their_mean_size": null}, "PBEsol against r²SCAN+rVV10": {"on_each_member's_sign": {"agree": 3, "disagree": 0}, "on_each_pair's_order": {"agree": 0, "disagree": 0, "too_close_to_tell": 3}, "mean_difference": 0.261, "mean_absolute_difference_as_percent_of_the_mean_size": 11.5, "mean_absolute_difference_in_changes_between_members_as_percent_of_their_mean_size": null}, "LDA against r²SCAN+rVV10": {"on_each_member's_sign": {"agree": 3, "disagree": 0}, "on_each_pair's_order": {"agree": 0, "disagree": 0, "too_close_to_tell": 3}, "mean_difference": 0.0763, "mean_absolute_difference_as_percent_of_the_mean_size": 3.3, "mean_absolute_difference_in_changes_between_members_as_percent_of_their_mean_size": null}, "one-shot HSE06 against r²SCAN+rVV10": {"on_each_member's_sign": {"agree": 3, "disagree": 0}, "on_each_pair's_order": {"agree": 0, "disagree": 0, "too_close_to_tell": 3}, "mean_difference": 0.184, "mean_absolute_difference_as_percent_of_the_mean_size": 8.1, "mean_absolute_difference_in_changes_between_members_as_percent_of_their_mean_size": null}}}, {"quantity": "the mean surface stress, in N/m", "methods_and_checks": ["Single points, in VASP unless another code is named, on r²SCAN+rVV10 structures that the learned potential PET-MAD searched, at 0 K with static nuclei. One-shot HSE06 is HSE06's energy and levels on r²SCAN+rVV10's orbitals, without self-consistency. It hasn't been checked against measurements. A search with twice the effort, from another seed, found a lower form, by over 0.02 J/m², in 3 of 34 films with an ending or moved ions that keep their phase. The largest gain was 0.09 J/m², or 8% of their mean surface energy. The records give the forms so found, but a film with no such start may have missed as much."], "members": [{"member": "HfO2", "note": "A film that we count as having left this phase is 0.07 J/m² lower in r²SCAN+rVV10. The bare film that its change counts from is only metastable, 0.09 J/m² over one that has left the phase, in r²SCAN+rVV10.", "r²SCAN+rVV10": 2.3}, {"member": "ZrO2", "r²SCAN+rVV10": 2.17}, {"member": "Hf0.5Zr0.5O2", "note": "The bare film that its change counts from is only metastable, 0.03 J/m² over one that has left the phase, in r²SCAN+rVV10.", "r²SCAN+rVV10": 2.48}]}]}